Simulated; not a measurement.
{"formula": "MgCd7O8", "space_group": "P3m1", "property": "electric field gradients and quadrupole couplings", "method": {"name": "r²SCAN", "program": "dft", "known_error": "In our tests on 74 crystals, 83 quadrupole couplings of various elements lay typically 10% from the measured ones, and within 25% four times in five, though small ones can be far off."}, "notes": ["The gradients are for atoms at rest. Vzz is the tensor's principal value of largest size. A coupling is the size of eQVzz/h, for the isotope's tabulated quadrupole moment Q (Stone, IAEA, INDC(NDS)-0833, 2021). A site's number counts its element's sites in the structure's order.", "The remaining notes are on the crystal's structure and ground state.", "The gap of an oxide of Zn, Cd, In or tetravalent Sn in r²SCAN is often half the real one."], "structure": {"cell": {"a": 7.184, "c": 5.597}, "sites": [["Mg", "1a", 0, 0, 0], ["Cd", "1b", "1/3", "2/3", 0.4919], ["Cd", "3d", 0.5026, 0.4974, 0.9916], ["Cd", "3d", 0.8376, 0.1624, 0.498], ["O", "1a", 0, 0, 0.3512], ["O", "1b", "1/3", "2/3", 0.8873], ["O", "3d", 0.5019, 0.4981, 0.3877], ["O", "3d", 0.8464, 0.1536, 0.8947]], "relaxed_in": "r²SCAN", "starting_structure": "a calculated one, made by putting other elements into a structure from the Materials Project or the Crystallography Open Database and relaxing it with the learned potential PET-OMat"}, "values": {"sites": {"Mg": {"Vzz_1e21_V_per_m2": 0.042, "asymmetry": 0.0, "Vzz_axis": "along c (towards a neighbouring O)", "isotope": "25Mg", "quadrupole_coupling_size_MHz": 0.202, "highest_NQR_line_MHz": 0.061}, "Cd1": {"Vzz_1e21_V_per_m2": 3.43, "asymmetry": 0.0}, "Cd2": {"Vzz_1e21_V_per_m2": 3.76, "asymmetry": 0.69}, "Cd3": {"Vzz_1e21_V_per_m2": 2.09, "asymmetry": 0.4}, "O1": {"Vzz_1e21_V_per_m2": -2.64, "asymmetry": 0.0, "isotope": "17O", "quadrupole_coupling_size_MHz": 1.63, "highest_NQR_line_MHz": 0.49}, "O2": {"Vzz_1e21_V_per_m2": -0.85, "asymmetry": 0.0, "isotope": "17O", "quadrupole_coupling_size_MHz": 0.527, "highest_NQR_line_MHz": 0.158}, "O3": {"Vzz_1e21_V_per_m2": -0.61, "asymmetry": 0.45, "isotope": "17O", "quadrupole_coupling_size_MHz": 0.378, "highest_NQR_line_MHz": 0.109}, "O4": {"Vzz_1e21_V_per_m2": -1.91, "asymmetry": 0.13, "isotope": "17O", "quadrupole_coupling_size_MHz": 1.18, "highest_NQR_line_MHz": 0.353}}}, "ground_state": {"method": "r²SCAN", "program": "dft", "energy_above_hull_meV_per_atom": 89, "magnetic_order": "none"}, "run_times": {"this_property": ["r²SCAN single point with electric field gradients (16 atoms, 189 k-points): 24 s on 4 vCPUs (AMD EPYC)."]}}